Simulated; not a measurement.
{"title": "SiH₂Cl* + H* → SiH₂* + HCl(g), at two bonded surface atoms (Si–SiH₂Cl and C–H) on otherwise H-covered 4H-SiC(11-20)", "sort": "elimination from an adsorbed fragment", "process": "epitaxy on 4H-SiC from the vapour, or its doping, pretreatment or contamination", "equation": "SiH₂Cl* + H* → SiH₂* + HCl(g)", "surface": "H-covered 4H-SiC(11-20): the unreconstructed a-plane. Each dangling bond bears H, except at the reacting site. The site is two bonded surface atoms (Si and C), of which the first bears SiH₂Cl and the second H. In the equation, * marks a group on the surface.", "series": [{"series": "elimination from an adsorbed fragment, as the face changes (reaction: SiH₂Cl* + H* → SiH₂* + HCl(g); crystal: 4H-SiC; cover of the other sites: H)", "what_changes": "the face", "here": "(11-20), at two bonded surface atoms (Si–SiH₂Cl and C–H)"}, {"series": "elimination from an adsorbed fragment, as the reaction changes (crystal: 4H-SiC; face: (11-20); cover of the other sites: H; site: two bonded surface atoms)", "what_changes": "the reaction", "here": "SiH₂Cl* + H* → SiH₂* + HCl(g), at two bonded surface atoms (Si–SiH₂Cl and C–H)"}], "method": {"slab": "The slab has 5 atomic layers, and was built at the bulk's r²SCAN+rVV10 lattice constants. Its lowest layer is held, as is the underside's ending of H. The top's reconstruction and cover were chosen, and weren't tested against others. For this record DFT relaxed all but the 32 held atoms of the slab's 115 (Si₄₁C₄₀H₃₃Cl), in a periodic cell of 10.65 by 10.07 Å at 90° (1.07 nm²) that is 25 Å high. Any DFT that went into making the slab beforehand, as for its lattice constants, was done in our DFT code, another plane-wave PAW code.", "dft": "Plane-wave PAW DFT in VASP 6.6.1, with a cutoff of 500 eV, a 2×2 mesh of k-points shifted from Γ by 0.5 and 0.5 of a step, Gaussian smearing of 0.02 eV and a dipole correction. Each gas is one molecule in a box, at the same cutoff. The PAW datasets are VASP's C_GW_new, Cl_h, H_GW and Si, whose projectors are applied in real space on slabs. Structures were converged on r²SCAN+rVV10's own forces, to 0.03 eV/Å unless a doubt says otherwise, by our optimiser, in which a learned potential only chooses the next point. Each energy is then a single point from a fresh start, with its total moment held at a whole number. Where a closed shell on a slab had orbitals that polarise easily, or a narrow gap, a start with opposed moments was tried too, and a triplet if that won, if the gap was narrow or, in r²SCAN+rVV10, if one atom had filled and empty levels close together. A molecule with a small gap was tried at other total moments. Other methods began from r²SCAN+rVV10's moments, and on a slab kept an open shell's total. The lowest state is given, and that search can miss a lower one. The values in HSE06-D3(BJ), rev-vdW-DF2 and RPBE are such single points on r²SCAN+rVV10's structures, and not those methods' own minima or saddles. RPBE has no dispersion term, so can put a state that dispersion binds, as it does a large adsorbed molecule, far too high. Short launches in RPBE start each run, seed its spins, and print the charges of r²SCAN+rVV10's orbitals, which they then hold still. Their energies and forces, of which VASP can warn, aren't used.", "search": "Paths were searched with the potential PET-MAD (PET-MAD-S 1.6, learned from r²SCAN without spin), with D3(BJ) added. From 2 choices of reacting atoms it relaxed 80 poses with the bonds half made, tried to climb from 2 of them to saddles, and drove the bonds from 10 other starts, and found 12 paths, repeats included. The choices were of these sorts: the group's Cl leaves with the other site's H; the group's Cl leaves with the other site's H, and its Si atom bonds to that site. 3 of the lowest paths were then tried in DFT. The record gives one that runs downhill from the gas if there is one, and otherwise the lowest, preferring those without side reactions. Each saddle has a negative curvature in DFT, and was followed down on both sides. A lower path, or another reaction altogether, may exist.", "clusters": "A value “on a cluster” is the slab's in HSE06-D3(BJ), plus the named method's less HSE06-D3(BJ)'s on C3H15ClSi4, which is cut from each structure around the reacting atoms, with H on its 10 cut bonds. A gas is its own cluster. Those runs are PySCF's, all-electron and scalar-relativistic (X2C), with density fitting and no counterpoise correction. The functionals are in x2c-TZVPPall with added diffuse functions, and the VV10 and rVV10 terms are evaluated on densities that were converged without them. CCSD(T) is on restricted Hartree–Fock orbitals in x2c-TZVPPall, with a frozen core, and without the empty natural orbitals that MP2 and HSE06 hardly fill. MP2 adds those orbitals and the step to x2c-QZVPPall with diffuse functions, without extrapolating. Whatever the cluster leaves out, such as most of a molecule's binding by dispersion, stays the hybrid's. As a test of the cut, the change from r²SCAN+rVV10 to HSE06-D3(BJ) in the barrier differs by 0.04 eV between cluster and slab, or 1% of that value. In six other cases, ωB97M-V's values on a cluster lay a mean 0.07 eV (6%) from its values on the whole slab in our DFT code, mostly binding more, and 0.19 eV (25%) for one adsorption.", "zero_point_terms": "They are harmonic, from the vibrations of 10 atoms at and around the reacting bonds, with all the others held. Each is for r²SCAN+rVV10's own states, and needn't suit a method whose value is between others. DFT's are from central differences of 0.03 Å, which soften the turning of an X–H, so that a free H₂'s or HF's reads up to about 200i cm⁻¹. "}, "known_errors": ["This sort of step hasn't been checked against measurements. Where 17 of our saddles' energies from the gas were set against experiments, mostly for small molecules on silicon and metals, r²SCAN+rVV10 was off by 0.38 eV on average (70% of their mean size), and too low in 16. On the same structures the error was 0.30 eV (55%) in rev-vdW-DF2, 0.28 eV (51%) in RPBE. These checks, and any counts of repeated searches, are from calculations in our DFT code, another code. On our DFT code's structures for 81 cases, VASP's barriers and energies differed from that code's by a mean 0.016 eV in r²SCAN+rVV10 (1.4% of their mean size), by 0.009 eV or less in HSE06-D3(BJ) and RPBE (under 1%), and by 0.031 eV in rev-vdW-DF2 (3%). In the 38 quickest of 64 cases that were repeated whole, r²SCAN+rVV10's values differed by a median 0.013 eV (1%). But three of those searches ended with another path or site, and had values up to fourfold, or 1.5 eV, apart.", "In 94 random steps of this kind, a second search with two to four times the tries found a path more than 0.1 eV lower, or one with no barrier, in 6, where barriers averaged 1.0 eV. Six slower ones hadn't ended, and neither search can find a mechanism that wasn't among its routes.", "In our DFT code, a finer k-mesh moved barriers and reaction energies by under 0.01 eV on average (under 1%), and by 0.17 eV at most.", "Energies are electronic ones, extrapolated to no smearing, with no zero-point, thermal or entropy terms and no spin–orbit coupling. They hold for this slab and coverage, and the slab's size wasn't varied for this case."], "reacting_bonds": {"site_and_mechanism": "the group's Cl leaves with the other site's H", "bonds_to_form": ["Cl113–H111"], "bonds_to_break": ["Si112–Cl113", "C8–H111"]}, "outcome": "One saddle was found on the path.", "values": [{"quantity": "barrier", "definition": "The energy of the saddle less that of the surface before the step.", "eV": {"r²SCAN+rVV10": 3.65, "CCSD(T) on a cluster": 3.87, "HSE06-D3(BJ)": 3.66, "rev-vdW-DF2": 3.49, "RPBE": 3.61, "ωB97M-V on a cluster": 3.83}, "agreement": "The slab's 3 methods with dispersion span 0.17 eV, or 5% of r²SCAN+rVV10's value.", "zero_point_term_to_add_eV": {"r²SCAN+rVV10": -0.19}}, {"quantity": "reverse barrier", "definition": "The energy of the saddle less that of the path's end.", "eV": {"r²SCAN+rVV10": 0.78, "CCSD(T) on a cluster": 1.0, "HSE06-D3(BJ)": 0.82, "rev-vdW-DF2": 0.75, "RPBE": 0.98, "ωB97M-V on a cluster": 0.94}, "agreement": "The slab's 3 methods with dispersion span 0.07 eV, or 9% of r²SCAN+rVV10's value.", "zero_point_term_to_add_eV": {"r²SCAN+rVV10": -0.06}}, {"quantity": "reaction energy", "definition": "The energy of the products apart less that of the surface before the step. It's negative where the step releases energy. The surface after was relaxed from this path's end, and may not be in its lowest form.", "eV": {"r²SCAN+rVV10": 3.07, "CCSD(T) on a cluster": 3.07, "HSE06-D3(BJ)": 3.09, "rev-vdW-DF2": 2.95, "RPBE": 2.59, "ωB97M-V on a cluster": 3.09}, "agreement": "The slab's 3 methods with dispersion agree on the sign, and span 0.14 eV, or 5% of r²SCAN+rVV10's value. RPBE, without dispersion, has the same sign as r²SCAN+rVV10.", "zero_point_term_to_add_eV": {"r²SCAN+rVV10": -0.15}}, {"quantity": "reaction energy before anything leaves", "definition": "The energy of the path's end less that of the surface before the step.", "eV": {"r²SCAN+rVV10": 2.86, "CCSD(T) on a cluster": 2.87, "HSE06-D3(BJ)": 2.85, "rev-vdW-DF2": 2.75, "RPBE": 2.63, "ωB97M-V on a cluster": 2.89}, "agreement": "The slab's 3 methods with dispersion agree on the sign, and span 0.11 eV, or 4% of r²SCAN+rVV10's value. RPBE, without dispersion, has the same sign as r²SCAN+rVV10.", "zero_point_term_to_add_eV": {"r²SCAN+rVV10": -0.13}}, {"quantity": "desorption energy of what leaves", "definition": "The energy of the products apart less that of the path's end. It includes the surface's relaxation afterwards, and no barrier to it was searched for.", "eV": {"r²SCAN+rVV10": 0.21, "CCSD(T) on a cluster": 0.2, "HSE06-D3(BJ)": 0.24, "rev-vdW-DF2": 0.2, "RPBE": -0.04, "ωB97M-V on a cluster": 0.2}, "agreement": "The slab's 3 methods with dispersion agree on the sign, and span 0.04 eV, or 19% of r²SCAN+rVV10's value. RPBE, without dispersion, has the opposite sign to r²SCAN+rVV10.", "zero_point_term_to_add_eV": {"r²SCAN+rVV10": -0.02}}], "rate_constants": {"about": "log₁₀ of rates in s⁻¹ over one saddle at one site, by harmonic transition-state theory. Each takes its method's energies, and r²SCAN+rVV10's quantum vibrations of the atoms that the zero-point terms cover, with those under 50 cm⁻¹ raised to that. The spread is that of the methods with dispersion. It isn't the whole error, since tunnelling, other paths, anharmonic motion and the other atoms' entropy are left out. None is given where a barrier is too low for the theory, or from a molecule that the method binds by under 3kT. They haven't been checked against measurements, and aren't rates of growth or etching.", "tables": [{"of": "From the surface before the step over the saddle.", "rates": [{"celsius": 1100, "log10_per_second": {"r²SCAN+rVV10": 0.4, "CCSD(T) on a cluster": -0.4, "HSE06-D3(BJ)": 0.4, "rev-vdW-DF2": 1.0, "RPBE": 0.6, "ωB97M-V on a cluster": -0.2}, "spread_in_decades": 1.4}, {"celsius": 1350, "log10_per_second": {"r²SCAN+rVV10": 2.4, "CCSD(T) on a cluster": 1.7, "HSE06-D3(BJ)": 2.4, "rev-vdW-DF2": 2.9, "RPBE": 2.6, "ωB97M-V on a cluster": 1.9}, "spread_in_decades": 1.2}, {"celsius": 1600, "log10_per_second": {"r²SCAN+rVV10": 3.9, "CCSD(T) on a cluster": 3.3, "HSE06-D3(BJ)": 3.9, "rev-vdW-DF2": 4.3, "RPBE": 4.0, "ωB97M-V on a cluster": 3.4}, "spread_in_decades": 1.0}]}]}, "notes": ["The search met a form of the surface 0.06 eV below the one that it began from, and energies count from the lower. A state that doesn't share that form may be too high by about as much.", "Where two minima follow each other on the path, the saddle between them wasn't located. They can differ in conformation or in bonding.", "HSE06-D3(BJ)'s exact exchange is on VASP's coarser grid (PRECFOCK = Fast). "], "states": {"about": "All of these are r²SCAN+rVV10's, unless a key names another method. An atom's number is its place in the cell, and a bonded neighbour is any atom within about 1.3 times the sum of the covalent radii, which at a saddle can be a mere contact. Energies count from the surface before the step, with any arriving gas far away. An imaginary wavenumber is from DFT's curvature along a direction that the optimiser's model gave, so its size is roughly a lower limit. Stiff vibrations are the harmonic ones above 1300 cm⁻¹, of the atoms around the reacting bonds alone. A slab's gap and edges are those of the whole thin slab at its k-points, surface states and underside included, so they aren't the material's own. Those points omit Γ, so they can overstate even the slab's gap, and serve only to compare states. Where a molecule has no bound empty level, its LUMO is a state of its box. The dipole is the whole cell's, and is positive where its positive end is on top. Bader's charges are from VASP's smooth valence density, in basins that critic2 found, and in tests lay up to 0.23 e from those of our DFT code (about 6% of Si's, and 10% of H's). Bader's charges are left out where their basins were doubtful, and on a slab with covalent bonds between like atoms, where their signs can mislead. Hirshfeld's are on another scale, and are usually several times smaller. ", "in_order": [{"state": "the surface before the step", "is": "a minimum", "energy_eV": 0.0, "lengths_Å": {"Cl113–H111": 2.93, "Si112–Cl113": 2.07, "C8–H111": 1.1}, "stiff_vibrations_per_cm": [2144, 2198, 2209, 3018], "bonded_neighbours_Å": {"C8": "H111 1.10, Si6 1.86, Si9 1.87, Si26 1.87", "H111": "C8 1.10", "Si112": "H115 1.48, H114 1.49, Cl113 2.07, Si9 2.37", "Cl113": "Si112 2.07"}, "bader_charges_e": {"C8": -2.07, "H111": 0.01, "Si112": 1.78, "Cl113": -0.76}, "hirshfeld_charges_e": {"C8": -0.29, "H111": 0.03, "Si112": 0.24, "Cl113": -0.1}, "gap_eV": {"r²SCAN+rVV10": 3.9, "HSE06-D3(BJ)": 4.52}, "band_edges_from_the_vacuum_eV": {"r²SCAN+rVV10": {"highest_filled": -5.94, "lowest_empty": -2.04}, "HSE06-D3(BJ)": {"highest_filled": -6.35, "lowest_empty": -1.83}}, "dipole_e_Å": -0.21}, {"state": "the path's start", "is": "a minimum", "energy_eV": 0.0, "lengths_Å": {"Cl113–H111": 2.93, "Si112–Cl113": 2.07, "C8–H111": 1.1}, "stiff_vibrations_per_cm": [2144, 2198, 2209, 3018], "bonded_neighbours_Å": {"C8": "H111 1.10, Si6 1.86, Si9 1.87, Si26 1.87", "H111": "C8 1.10", "Si112": "H115 1.48, H114 1.49, Cl113 2.07, Si9 2.37", "Cl113": "Si112 2.07"}, "bader_charges_e": {"C8": -2.07, "H111": 0.01, "Si112": 1.78, "Cl113": -0.76}, "hirshfeld_charges_e": {"C8": -0.29, "H111": 0.03, "Si112": 0.24, "Cl113": -0.1}, "gap_eV": {"r²SCAN+rVV10": 3.9, "HSE06-D3(BJ)": 4.52}, "dipole_e_Å": -0.21}, {"state": "the saddle", "is": "a saddle", "energy_eV": 3.65, "lengths_Å": {"Cl113–H111": 1.54, "Si112–Cl113": 2.75, "C8–H111": 1.58}, "angles_deg": {"Si112–Cl113–H111": 48, "C8–H111–Cl113": 161}, "imaginary_wavenumber_per_cm": 949, "stiff_vibrations_per_cm": [2196, 2241, 2294], "bonded_neighbours_Å": {"C8": "Si6 1.89, Si26 1.96, Si9 1.97, Si112 2.07", "H111": "Cl113 1.54", "Si112": "H115 1.47, H114 1.47, C8 2.07, Si9 2.19", "Cl113": "H111 1.54"}, "hirshfeld_charges_e": {"C8": -0.28, "H111": 0.05, "Si112": 0.25, "Cl113": -0.14}, "gap_eV": {"r²SCAN+rVV10": 3.49, "HSE06-D3(BJ)": 4.09}, "dipole_e_Å": -0.32}, {"state": "intermediate 1", "is": "a minimum", "energy_eV": 2.87, "lengths_Å": {"Cl113–H111": 1.29, "Si112–Cl113": 4.06, "C8–H111": 3.94}, "other_bonds_since_the_reactants": "C8–Si112 formed"}, {"state": "the path's end", "is": "a minimum", "energy_eV": 2.86, "lengths_Å": {"Cl113–H111": 1.29, "Si112–Cl113": 4.28, "C8–H111": 4.0}, "stiff_vibrations_per_cm": [2159, 2173, 2244, 2818], "bonded_neighbours_Å": {"C8": "Si26 1.87, Si6 1.87, Si9 1.89, Si112 1.91", "H111": "Cl113 1.29", "Si112": "H115 1.48, H114 1.49, C8 1.91, Si9 2.25", "Cl113": "H111 1.29"}, "bader_charges_e": {"C8": -2.76, "H111": 0.3, "Si112": 1.9, "Cl113": -0.33}, "hirshfeld_charges_e": {"C8": -0.32, "H111": 0.09, "Si112": 0.23, "Cl113": -0.08}, "gap_eV": {"r²SCAN+rVV10": 3.36, "HSE06-D3(BJ)": 3.97}, "dipole_e_Å": -0.18, "other_bonds_since_the_reactants": "C8–Si112 formed"}, {"state": "the surface after the step", "is": "a minimum", "stiff_vibrations_per_cm": [2175, 2208, 2243], "bonded_neighbours_Å": {"C8": "Si6 1.87, Si26 1.87, Si9 1.89, Si112 1.91", "Si112": "H115 1.48, H114 1.48, C8 1.91, Si9 2.25"}, "bader_charges_e": {"C8": -2.76, "Si112": 1.93}, "hirshfeld_charges_e": {"C8": -0.32, "Si112": 0.23}, "gap_eV": {"r²SCAN+rVV10": 3.39, "HSE06-D3(BJ)": 3.99}, "band_edges_from_the_vacuum_eV": {"r²SCAN+rVV10": {"highest_filled": -5.31, "lowest_empty": -1.92}, "HSE06-D3(BJ)": {"highest_filled": -5.66, "lowest_empty": -1.67}}, "dipole_e_Å": -0.03, "other_bonds_since_the_reactants": "C8–Si112 formed"}, {"state": "the leaving gas", "is": "a molecule of HCl", "lengths_Å": {"Cl113–H111": 1.28}, "stiff_vibrations_per_cm": [2977], "bonded_neighbours_Å": {"H111": "Cl113 1.28", "Cl113": "H111 1.28"}, "bader_charges_e": {"H111": 0.3, "Cl113": -0.3}, "hirshfeld_charges_e": {"H111": 0.11, "Cl113": -0.11}, "homo_lumo_gap_eV": {"r²SCAN+rVV10": 7.79, "HSE06-D3(BJ)": 8.3}}]}, "structures": {"about": "Positions in Å of the reacting groups and the atoms that hold them, with the vacuum along +z. The slab is periodic in its plane, so two bonded atoms may be printed a cell apart. The minima and saddles are r²SCAN+rVV10's.", "the path's start": "Si6 6.22 2.53 13.33; C8 6.20 4.39 13.30; Si9 4.45 5.05 13.36; Si26 7.11 5.04 11.80; H111 6.72 4.73 14.21; Si112 3.71 4.60 15.57; Cl113 5.30 5.28 16.71; H114 2.53 5.40 15.98; H115 3.46 3.20 15.99", "the saddle": "Si6 6.21 2.47 13.32; C8 6.19 4.35 13.51; Si9 4.39 5.10 13.26; Si26 7.11 5.03 11.92; H111 7.07 4.27 14.81; Si112 5.08 4.53 15.25; Cl113 7.58 3.87 16.22; H114 5.36 5.72 16.08; H115 4.77 3.30 15.99", "the path's end": "Si6 6.21 2.50 13.28; C8 6.21 4.38 13.37; Si9 4.45 5.07 13.30; Si26 7.13 5.04 11.88; H111 7.74 6.44 16.43; Si112 5.62 4.60 15.17; Cl113 8.86 6.69 17.02; H114 6.02 5.80 15.95; H115 5.77 3.42 16.05"}, "run_times": ["relaxations with the learned potential PET-MAD and D3(BJ) (115 atoms): 34 s on 8 vCPUs (AMD EPYC).", "search for the step's paths with the learned potential PET-MAD and D3(BJ) (115 atoms): 1,129 s on 16 vCPUs (Intel Xeon).", "single points of a molecule or a capped cluster in HSE06-D3(BJ), ωB97M-V, r²SCAN+rVV10, in a triple-zeta basis, in PySCF, 5 runs (2 to 23 atoms): 8 to 199 s each on 8 vCPUs (AMD EPYC).", "CCSD(T) of a molecule or a capped cluster in a triple-zeta basis, with MP2 in a quadruple-zeta one, in PySCF, 4 runs (21 to 23 atoms): 269 to 613 s each on 16 vCPUs (AMD EPYC, Intel Xeon).", "CCSD(T) of a molecule or a capped cluster in a triple-zeta basis, with MP2 in a quadruple-zeta one, in PySCF (2 atoms): 6 s on 8 vCPUs (AMD EPYC)."]}